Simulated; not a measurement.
{"series": "interstitial Ga in a stack of amorphous HfO₂ on amorphous InGa₃Zn₂O₈, by its depth at interface 2, amorphous InGa₃Zn₂O₈ over amorphous HfO₂", "what_changes": "its depth, and with it the local bonds and strain, and the potential of any built-in field, which in a glass is an accident of this small cell", "about": "These values are gathered from the members' own records, and the series may have further members that aren't given here. A pair of members is compared in the methods that have both. The methods disagree on it if two put it in opposite orders, each by more than any stated margin, and it's otherwise too close to tell if one is within that margin. Signs are counted likewise. A percentage is null where the mean size is within the margin. Agreement between methods doesn't show that they're right.", "quantities": [{"quantity": "the formation energy of charge +2, in eV, with atoms exchanged with their elements and the Fermi level at the valence edge of amorphous InGa₃Zn₂O₈", "methods_and_checks": ["Plane-wave PAW DFT, with waves that fade out about a cutoff of 510 eV and end at 561, the one k-point (¼, ¼, ¼) and 0.01 eV of Gaussian smearing. The meta-GGA r²SCAN and the screened hybrid HSE06 each relaxed all the atoms, at a fixed lattice. Each cell is a periodic stack of 200 to 350 atoms or so, and a charge's images are corrected for in a model of layered dielectrics. Each charge has the lowest form that a search found near that site with the charge kept at the defect. Where a level lies outside the stack's gap, one of its charges is only metastable, and may lie several eV over a form that gives its carrier to the bands. A layer's band edges are calculated apart, in the same functional on a k-mesh, and lined up by the potential at its inner atoms. They are the bulk material's, and lack a thin layer's confinement, though a monolayer's are those of the lone sheet. A crystal's have r²SCAN's shift from spin–orbit coupling, which nothing else has, and a glass's lie in the tails of its bands. Against 10 measured levels of dangling bonds at Si and SiC under SiO₂, HSE06 was 0.58 eV off on average (28% of the gap). That failed our check, as it did no better between like cases than predicting no change. On Si its +1/0 levels were on average 0.31 eV too low (28%), and its 0/−1 levels 0.13 eV too high (12%). On SiC those of a C adatom over a second-layer C, which may not be the measured centre, were 2.01 eV too high (62%). Against 46 measured levels of main-group defects in bulk crystals, placed in the middle of such stacks' channels, HSE06 gave a value for 43, and was 0.13 eV off on average (7% of the gap). That missed our marks, but beat predicting no change between like cases. Against 24 measured levels of transition metals placed likewise, HSE06 was 0.18 eV off on average (13% of the gap). That passed our check. Against 9 measured levels in insulators, which are less surely assigned, HSE06 gave a value for 7, and was 0.54 eV off on average (8% of the insulator's calculated gap), mostly too low. That missed our marks, but beat predicting no change between like cases. Against 36 measured valence offsets at insulators, HSE06 was 0.73 eV off on average (36% of their size), mostly too low. That missed our marks, but beat predicting no change between like cases. HSE06's isotropic hyperfine couplings were a median of 22% from 9 measured ones. That missed our marks, but beat predicting no change between like cases."], "members": [{"member": "3.5 Å into the amorphous HfO₂ from interface 2, amorphous InGa₃Zn₂O₈ over amorphous HfO₂ (started beside O194)", "note": "In HSE06's charge +3 the stack has rebonded well beyond the defect, and an atom over 5 Å away has moved by over 1 Å. Its energy and levels include that rearrangement. A cell of twice the area moves HSE06's energy of charge +2 by +0.17 eV, so the values aren't converged to better than that.", "HSE06": -4.27, "HISS": -5.49, "r²SCAN": -2.63}, {"member": "3.3 Å into the amorphous HfO₂ from interface 2, amorphous InGa₃Zn₂O₈ over amorphous HfO₂ (started beside O111)", "note": "In charge +3 the atoms ended in different forms in HSE06 and r²SCAN, so part of their difference is one of structure. In HSE06's charge +2 and +1 the stack has rebonded well beyond the defect, and an atom over 5 Å away has moved by over 1 Å. Its energy and levels include that rearrangement. A cell of twice the area moves HSE06's energy of charge +3 by +0.34 eV, so the values aren't converged to better than that. In HSE06's charge +2 and +1 the atoms that have moved or rebonded reach nearly or right across the cell, so that form may need its own periodic images. ", "HSE06": -2.77, "HISS": -3.92, "r²SCAN": -1.18}, {"member": "1.4 Å into the amorphous HfO₂ from interface 2, amorphous InGa₃Zn₂O₈ over amorphous HfO₂ (started beside O125)", "note": "In HSE06 these atoms have left their sites in the clean stack, by up to 1.8 Å: in charge +3, O67 and O184. The energies and levels of such a charge include that rearrangement. In charge +3 the atoms ended in different forms in HSE06 and r²SCAN, so part of their difference is one of structure. In HSE06's charge +3 the stack has rebonded well beyond the defect, and an atom over 5 Å away has moved by over 1 Å. Its energy and levels include that rearrangement. A cell of twice the area moves HSE06's energy of charge +1 by -0.24 eV, so the values aren't converged to better than that. In HSE06's charge +3 the atoms that have moved or rebonded reach nearly or right across the cell, so that form may need its own periodic images. A cell of twice the area gave no check of it.", "HSE06": -3.94, "HISS": -5.2, "r²SCAN": -2.29}, {"member": "0.6 Å into the amorphous InGa₃Zn₂O₈ from interface 2, amorphous InGa₃Zn₂O₈ over amorphous HfO₂ (started beside O238)", "note": "In HSE06 these atoms have left their sites in the clean stack, by up to 2.8 Å: in charge +3 and +2, Zn46. The energies and levels of such a charge include that rearrangement. In HSE06's charge +3 the added atom has pushed one of the stack's own over 2 Å away. The place given is the added atom's, and the trap may lie several Å from it. In HSE06's charge +3, +2 and +1 the atoms that have moved or rebonded reach nearly or right across the cell, so that form may need its own periodic images. ", "HSE06": -4.41, "HISS": -5.9, "r²SCAN": -2.68}, {"member": "5.3 Å into the amorphous InGa₃Zn₂O₈ from interface 2, amorphous InGa₃Zn₂O₈ over amorphous HfO₂ (started beside O102)", "note": "In HSE06's charge +3, +2 and +1 the added atom has displaced one of the stack's own, which leaves Ga36 as the interstitial. A cell of twice the area moves HSE06's energy of charge +3 by -0.18 eV, so the values aren't converged to better than that.", "HSE06": -5.24, "HISS": -6.53, "r²SCAN": -3.65}], "agreement": {"margin": 0.05, "all methods": {"on_each_member's_sign": {"agree": 5, "disagree": 0}, "on_each_pair's_order": {"agree": 9, "disagree": 0, "too_close_to_tell": 1}}, "HISS against HSE06": {"on_each_member's_sign": {"agree": 5, "disagree": 0}, "on_each_pair's_order": {"agree": 10, "disagree": 0}, "mean_difference": -1.28, "mean_absolute_difference_as_percent_of_the_mean_size": 31.1, "mean_absolute_difference_in_changes_between_members_as_percent_of_their_mean_size": 13.9}, "r²SCAN against HSE06": {"on_each_member's_sign": {"agree": 5, "disagree": 0}, "on_each_pair's_order": {"agree": 9, "disagree": 0, "too_close_to_tell": 1}, "mean_difference": 1.64, "mean_absolute_difference_as_percent_of_the_mean_size": 39.7, "mean_absolute_difference_in_changes_between_members_as_percent_of_their_mean_size": 6.3}}}, {"quantity": "the level +2/+1, in eV over the valence edge of amorphous InGa₃Zn₂O₈", "methods_and_checks": ["Plane-wave PAW DFT, with waves that fade out about a cutoff of 510 eV and end at 561, the one k-point (¼, ¼, ¼) and 0.01 eV of Gaussian smearing. The meta-GGA r²SCAN and the screened hybrid HSE06 each relaxed all the atoms, at a fixed lattice. Each cell is a periodic stack of 200 to 350 atoms or so, and a charge's images are corrected for in a model of layered dielectrics. Each charge has the lowest form that a search found near that site with the charge kept at the defect. Where a level lies outside the stack's gap, one of its charges is only metastable, and may lie several eV over a form that gives its carrier to the bands. A layer's band edges are calculated apart, in the same functional on a k-mesh, and lined up by the potential at its inner atoms. They are the bulk material's, and lack a thin layer's confinement, though a monolayer's are those of the lone sheet. A crystal's have r²SCAN's shift from spin–orbit coupling, which nothing else has, and a glass's lie in the tails of its bands. Against 10 measured levels of dangling bonds at Si and SiC under SiO₂, HSE06 was 0.58 eV off on average (28% of the gap). That failed our check, as it did no better between like cases than predicting no change. On Si its +1/0 levels were on average 0.31 eV too low (28%), and its 0/−1 levels 0.13 eV too high (12%). On SiC those of a C adatom over a second-layer C, which may not be the measured centre, were 2.01 eV too high (62%). Against 46 measured levels of main-group defects in bulk crystals, placed in the middle of such stacks' channels, HSE06 gave a value for 43, and was 0.13 eV off on average (7% of the gap). That missed our marks, but beat predicting no change between like cases. Against 24 measured levels of transition metals placed likewise, HSE06 was 0.18 eV off on average (13% of the gap). That passed our check. Against 9 measured levels in insulators, which are less surely assigned, HSE06 gave a value for 7, and was 0.54 eV off on average (8% of the insulator's calculated gap), mostly too low. That missed our marks, but beat predicting no change between like cases. Against 36 measured valence offsets at insulators, HSE06 was 0.73 eV off on average (36% of their size), mostly too low. That missed our marks, but beat predicting no change between like cases. HSE06's isotropic hyperfine couplings were a median of 22% from 9 measured ones. That missed our marks, but beat predicting no change between like cases."], "members": [{"member": "in charge +2, 3.5 Å into the amorphous HfO₂ from interface 2, amorphous InGa₃Zn₂O₈ over amorphous HfO₂; in charge +1, 3.5 Å into the amorphous HfO₂ from interface 2, amorphous InGa₃Zn₂O₈ over amorphous HfO₂ (started beside O194)", "note": "In HSE06 these two charges are never the lowest together. In HSE06's charge +3 the stack has rebonded well beyond the defect, and an atom over 5 Å away has moved by over 1 Å. Its energy and levels include that rearrangement. A cell of twice the area moves HSE06's energy of charge +2 by +0.17 eV, so the values aren't converged to better than that.", "HSE06": 2.4, "HISS": 2.94, "TASK": 1.65, "r²SCAN": 1.51}, {"member": "in charge +2, 3.3 Å into the amorphous HfO₂ from interface 2, amorphous InGa₃Zn₂O₈ over amorphous HfO₂; in charge +1, 3.2 Å into the amorphous HfO₂ from interface 2, amorphous InGa₃Zn₂O₈ over amorphous HfO₂ (started beside O111)", "note": "In HSE06 these two charges are never the lowest together. In charge +3 the atoms ended in different forms in HSE06 and r²SCAN, so part of their difference is one of structure. In HSE06's charge +2 and +1 the stack has rebonded well beyond the defect, and an atom over 5 Å away has moved by over 1 Å. Its energy and levels include that rearrangement. A cell of twice the area moves HSE06's energy of charge +3 by +0.34 eV, so the values aren't converged to better than that. In HSE06's charge +2 and +1 the atoms that have moved or rebonded reach nearly or right across the cell, so that form may need its own periodic images. ", "HSE06": 2.58, "HISS": 3.14, "TASK": 1.96, "r²SCAN": 1.76}, {"member": "in charge +2, 1.4 Å into the amorphous HfO₂ from interface 2, amorphous InGa₃Zn₂O₈ over amorphous HfO₂; in charge +1, 1.3 Å into the amorphous HfO₂ from interface 2, amorphous InGa₃Zn₂O₈ over amorphous HfO₂ (started beside O125)", "note": "In HSE06 these two charges are never the lowest together. In HSE06 these atoms have left their sites in the clean stack, by up to 1.8 Å: in charge +3, O67 and O184. The energies and levels of such a charge include that rearrangement. In charge +3 the atoms ended in different forms in HSE06 and r²SCAN, so part of their difference is one of structure. In HSE06's charge +3 the stack has rebonded well beyond the defect, and an atom over 5 Å away has moved by over 1 Å. Its energy and levels include that rearrangement. A cell of twice the area moves HSE06's energy of charge +1 by -0.24 eV, so the values aren't converged to better than that. In HSE06's charge +3 the atoms that have moved or rebonded reach nearly or right across the cell, so that form may need its own periodic images. A cell of twice the area gave no check of it.", "HSE06": 2.43, "HISS": 3.0, "TASK": 1.83, "r²SCAN": 1.56}, {"member": "in charge +2, 0.6 Å into the amorphous InGa₃Zn₂O₈ from interface 2, amorphous InGa₃Zn₂O₈ over amorphous HfO₂; in charge +1, 1.0 Å into the amorphous InGa₃Zn₂O₈ from interface 2, amorphous InGa₃Zn₂O₈ over amorphous HfO₂ (started beside O238)", "note": "In HSE06 these two charges are never the lowest together. In HSE06 these atoms have left their sites in the clean stack, by up to 2.8 Å: in charge +3 and +2, Zn46. The energies and levels of such a charge include that rearrangement. In HSE06's charge +3 the added atom has pushed one of the stack's own over 2 Å away. The place given is the added atom's, and the trap may lie several Å from it. In HSE06's charge +3, +2 and +1 the atoms that have moved or rebonded reach nearly or right across the cell, so that form may need its own periodic images. ", "HSE06": 2.78, "HISS": 3.53, "TASK": 1.94, "r²SCAN": 1.72}, {"member": "in charge +2, 5.3 Å into the amorphous InGa₃Zn₂O₈ from interface 2, amorphous InGa₃Zn₂O₈ over amorphous HfO₂; in charge +1, 5.4 Å into the amorphous InGa₃Zn₂O₈ from interface 2, amorphous InGa₃Zn₂O₈ over amorphous HfO₂ (started beside O102)", "note": "In HSE06 these two charges are never the lowest together. In HSE06's charge +3, +2 and +1 the added atom has displaced one of the stack's own, which leaves Ga36 as the interstitial. A cell of twice the area moves HSE06's energy of charge +3 by -0.18 eV, so the values aren't converged to better than that.", "HSE06": 2.25, "HISS": 2.83, "TASK": 1.61, "r²SCAN": 1.38}], "agreement": {"margin": 0.05, "HISS against HSE06": {"on_each_member's_sign": {"agree": 5, "disagree": 0}, "on_each_pair's_order": {"agree": 9, "disagree": 0, "too_close_to_tell": 1}, "mean_difference": 0.6, "mean_absolute_difference_as_percent_of_the_mean_size": 24.1, "mean_absolute_difference_in_changes_between_members_as_percent_of_their_mean_size": 35.5}, "TASK against HSE06": {"on_each_member's_sign": {"agree": 5, "disagree": 0}, "on_each_pair's_order": {"agree": 7, "disagree": 0, "too_close_to_tell": 3}, "mean_difference": -0.69, "mean_absolute_difference_as_percent_of_the_mean_size": 27.7, "mean_absolute_difference_in_changes_between_members_as_percent_of_their_mean_size": 49.2}, "r²SCAN against HSE06": {"on_each_member's_sign": {"agree": 5, "disagree": 0}, "on_each_pair's_order": {"agree": 8, "disagree": 0, "too_close_to_tell": 2}, "mean_difference": -0.902, "mean_absolute_difference_as_percent_of_the_mean_size": 36.3, "mean_absolute_difference_in_changes_between_members_as_percent_of_their_mean_size": 40.3}}}, {"quantity": "the formation energy of charge +1, in eV, with atoms exchanged with their elements and the Fermi level at the valence edge of amorphous InGa₃Zn₂O₈", "methods_and_checks": ["Plane-wave PAW DFT, with waves that fade out about a cutoff of 510 eV and end at 561, the one k-point (¼, ¼, ¼) and 0.01 eV of Gaussian smearing. The meta-GGA r²SCAN and the screened hybrid HSE06 each relaxed all the atoms, at a fixed lattice. Each cell is a periodic stack of 200 to 350 atoms or so, and a charge's images are corrected for in a model of layered dielectrics. Each charge has the lowest form that a search found near that site with the charge kept at the defect. Where a level lies outside the stack's gap, one of its charges is only metastable, and may lie several eV over a form that gives its carrier to the bands. A layer's band edges are calculated apart, in the same functional on a k-mesh, and lined up by the potential at its inner atoms. They are the bulk material's, and lack a thin layer's confinement, though a monolayer's are those of the lone sheet. A crystal's have r²SCAN's shift from spin–orbit coupling, which nothing else has, and a glass's lie in the tails of its bands. Against 10 measured levels of dangling bonds at Si and SiC under SiO₂, HSE06 was 0.58 eV off on average (28% of the gap). That failed our check, as it did no better between like cases than predicting no change. On Si its +1/0 levels were on average 0.31 eV too low (28%), and its 0/−1 levels 0.13 eV too high (12%). On SiC those of a C adatom over a second-layer C, which may not be the measured centre, were 2.01 eV too high (62%). Against 46 measured levels of main-group defects in bulk crystals, placed in the middle of such stacks' channels, HSE06 gave a value for 43, and was 0.13 eV off on average (7% of the gap). That missed our marks, but beat predicting no change between like cases. Against 24 measured levels of transition metals placed likewise, HSE06 was 0.18 eV off on average (13% of the gap). That passed our check. Against 9 measured levels in insulators, which are less surely assigned, HSE06 gave a value for 7, and was 0.54 eV off on average (8% of the insulator's calculated gap), mostly too low. That missed our marks, but beat predicting no change between like cases. Against 36 measured valence offsets at insulators, HSE06 was 0.73 eV off on average (36% of their size), mostly too low. That missed our marks, but beat predicting no change between like cases. HSE06's isotropic hyperfine couplings were a median of 22% from 9 measured ones. That missed our marks, but beat predicting no change between like cases."], "members": [{"member": "3.5 Å into the amorphous HfO₂ from interface 2, amorphous InGa₃Zn₂O₈ over amorphous HfO₂ (started beside O194)", "note": "In HSE06's charge +3 the stack has rebonded well beyond the defect, and an atom over 5 Å away has moved by over 1 Å. Its energy and levels include that rearrangement. A cell of twice the area moves HSE06's energy of charge +2 by +0.17 eV, so the values aren't converged to better than that.", "HSE06": -1.88, "HISS": -2.55, "r²SCAN": -1.12}, {"member": "3.2 Å into the amorphous HfO₂ from interface 2, amorphous InGa₃Zn₂O₈ over amorphous HfO₂ (started beside O111)", "note": "In charge +3 the atoms ended in different forms in HSE06 and r²SCAN, so part of their difference is one of structure. In HSE06's charge +2 and +1 the stack has rebonded well beyond the defect, and an atom over 5 Å away has moved by over 1 Å. Its energy and levels include that rearrangement. A cell of twice the area moves HSE06's energy of charge +3 by +0.34 eV, so the values aren't converged to better than that. In HSE06's charge +2 and +1 the atoms that have moved or rebonded reach nearly or right across the cell, so that form may need its own periodic images. ", "HSE06": -0.19, "HISS": -0.78, "r²SCAN": 0.58}, {"member": "1.3 Å into the amorphous HfO₂ from interface 2, amorphous InGa₃Zn₂O₈ over amorphous HfO₂ (started beside O125)", "note": "In HSE06 these atoms have left their sites in the clean stack, by up to 1.8 Å: in charge +3, O67 and O184. The energies and levels of such a charge include that rearrangement. In charge +3 the atoms ended in different forms in HSE06 and r²SCAN, so part of their difference is one of structure. In HSE06's charge +3 the stack has rebonded well beyond the defect, and an atom over 5 Å away has moved by over 1 Å. Its energy and levels include that rearrangement. A cell of twice the area moves HSE06's energy of charge +1 by -0.24 eV, so the values aren't converged to better than that. In HSE06's charge +3 the atoms that have moved or rebonded reach nearly or right across the cell, so that form may need its own periodic images. A cell of twice the area gave no check of it.", "HSE06": -1.51, "HISS": -2.2, "r²SCAN": -0.73}, {"member": "1.0 Å into the amorphous InGa₃Zn₂O₈ from interface 2, amorphous InGa₃Zn₂O₈ over amorphous HfO₂ (started beside O238)", "note": "In HSE06 these atoms have left their sites in the clean stack, by up to 2.8 Å: in charge +3 and +2, Zn46. The energies and levels of such a charge include that rearrangement. In HSE06's charge +3 the added atom has pushed one of the stack's own over 2 Å away. The place given is the added atom's, and the trap may lie several Å from it. In HSE06's charge +3, +2 and +1 the atoms that have moved or rebonded reach nearly or right across the cell, so that form may need its own periodic images. ", "HSE06": -1.63, "HISS": -2.38, "r²SCAN": -0.96}, {"member": "5.4 Å into the amorphous InGa₃Zn₂O₈ from interface 2, amorphous InGa₃Zn₂O₈ over amorphous HfO₂ (started beside O102)", "note": "In HSE06's charge +3, +2 and +1 the added atom has displaced one of the stack's own, which leaves Ga36 as the interstitial. A cell of twice the area moves HSE06's energy of charge +3 by -0.18 eV, so the values aren't converged to better than that.", "HSE06": -2.98, "HISS": -3.7, "r²SCAN": -2.27}], "agreement": {"margin": 0.05, "all methods": {"on_each_member's_sign": {"agree": 4, "disagree": 1}, "on_each_pair's_order": {"agree": 10, "disagree": 0}}, "HISS against HSE06": {"on_each_member's_sign": {"agree": 5, "disagree": 0}, "on_each_pair's_order": {"agree": 10, "disagree": 0}, "mean_difference": -0.684, "mean_absolute_difference_as_percent_of_the_mean_size": 41.8, "mean_absolute_difference_in_changes_between_members_as_percent_of_their_mean_size": 6.2}, "r²SCAN against HSE06": {"on_each_member's_sign": {"agree": 4, "disagree": 1}, "on_each_pair's_order": {"agree": 10, "disagree": 0}, "mean_difference": 0.738, "mean_absolute_difference_as_percent_of_the_mean_size": 45.1, "mean_absolute_difference_in_changes_between_members_as_percent_of_their_mean_size": 4.7}}}, {"quantity": "the level +3/+2, in eV over the valence edge of amorphous InGa₃Zn₂O₈", "methods_and_checks": ["Plane-wave PAW DFT, with waves that fade out about a cutoff of 510 eV and end at 561, the one k-point (¼, ¼, ¼) and 0.01 eV of Gaussian smearing. The meta-GGA r²SCAN and the screened hybrid HSE06 each relaxed all the atoms, at a fixed lattice. Each cell is a periodic stack of 200 to 350 atoms or so, and a charge's images are corrected for in a model of layered dielectrics. Each charge has the lowest form that a search found near that site with the charge kept at the defect. Where a level lies outside the stack's gap, one of its charges is only metastable, and may lie several eV over a form that gives its carrier to the bands. A layer's band edges are calculated apart, in the same functional on a k-mesh, and lined up by the potential at its inner atoms. They are the bulk material's, and lack a thin layer's confinement, though a monolayer's are those of the lone sheet. A crystal's have r²SCAN's shift from spin–orbit coupling, which nothing else has, and a glass's lie in the tails of its bands. Against 10 measured levels of dangling bonds at Si and SiC under SiO₂, HSE06 was 0.58 eV off on average (28% of the gap). That failed our check, as it did no better between like cases than predicting no change. On Si its +1/0 levels were on average 0.31 eV too low (28%), and its 0/−1 levels 0.13 eV too high (12%). On SiC those of a C adatom over a second-layer C, which may not be the measured centre, were 2.01 eV too high (62%). Against 46 measured levels of main-group defects in bulk crystals, placed in the middle of such stacks' channels, HSE06 gave a value for 43, and was 0.13 eV off on average (7% of the gap). That missed our marks, but beat predicting no change between like cases. Against 24 measured levels of transition metals placed likewise, HSE06 was 0.18 eV off on average (13% of the gap). That passed our check. Against 9 measured levels in insulators, which are less surely assigned, HSE06 gave a value for 7, and was 0.54 eV off on average (8% of the insulator's calculated gap), mostly too low. That missed our marks, but beat predicting no change between like cases. Against 36 measured valence offsets at insulators, HSE06 was 0.73 eV off on average (36% of their size), mostly too low. That missed our marks, but beat predicting no change between like cases. HSE06's isotropic hyperfine couplings were a median of 22% from 9 measured ones. That missed our marks, but beat predicting no change between like cases."], "members": [{"member": "in charge +3, 3.4 Å into the amorphous HfO₂ from interface 2, amorphous InGa₃Zn₂O₈ over amorphous HfO₂; in charge +2, 3.5 Å into the amorphous HfO₂ from interface 2, amorphous InGa₃Zn₂O₈ over amorphous HfO₂ (started beside O194)", "note": "In HSE06 these two charges are never the lowest together. In HSE06's charge +3 the stack has rebonded well beyond the defect, and an atom over 5 Å away has moved by over 1 Å. Its energy and levels include that rearrangement. A cell of twice the area moves HSE06's energy of charge +2 by +0.17 eV, so the values aren't converged to better than that.", "HSE06": 3.89, "HISS": 4.81, "TASK": 3.03, "r²SCAN": 2.87}, {"member": "in charge +3, 3.2 Å into the amorphous HfO₂ from interface 2, amorphous InGa₃Zn₂O₈ over amorphous HfO₂; in charge +2, 3.3 Å into the amorphous HfO₂ from interface 2, amorphous InGa₃Zn₂O₈ over amorphous HfO₂ (started beside O111)", "note": "In HSE06 these two charges are never the lowest together. In charge +3 the atoms ended in different forms in HSE06 and r²SCAN, so part of their difference is one of structure. In HSE06's charge +2 and +1 the stack has rebonded well beyond the defect, and an atom over 5 Å away has moved by over 1 Å. Its energy and levels include that rearrangement. A cell of twice the area moves HSE06's energy of charge +3 by +0.34 eV, so the values aren't converged to better than that. In HSE06's charge +2 and +1 the atoms that have moved or rebonded reach nearly or right across the cell, so that form may need its own periodic images. ", "HSE06": 3.89, "HISS": 4.53, "TASK": 3.3, "r²SCAN": 2.88}, {"member": "in charge +3, 1.6 Å into the amorphous HfO₂ from interface 2, amorphous InGa₃Zn₂O₈ over amorphous HfO₂; in charge +2, 1.4 Å into the amorphous HfO₂ from interface 2, amorphous InGa₃Zn₂O₈ over amorphous HfO₂ (started beside O125)", "note": "In HSE06 these two charges are never the lowest together. In HSE06 these atoms have left their sites in the clean stack, by up to 1.8 Å: in charge +3, O67 and O184. The energies and levels of such a charge include that rearrangement. In charge +3 the atoms ended in different forms in HSE06 and r²SCAN, so part of their difference is one of structure. In HSE06's charge +3 the stack has rebonded well beyond the defect, and an atom over 5 Å away has moved by over 1 Å. Its energy and levels include that rearrangement. A cell of twice the area moves HSE06's energy of charge +1 by -0.24 eV, so the values aren't converged to better than that. In HSE06's charge +3 the atoms that have moved or rebonded reach nearly or right across the cell, so that form may need its own periodic images. A cell of twice the area gave no check of it.", "HSE06": 3.98, "HISS": 4.86, "TASK": 3.18, "r²SCAN": 3.0}, {"member": "in charge +3, 0.8 Å into the amorphous InGa₃Zn₂O₈ from interface 2, amorphous InGa₃Zn₂O₈ over amorphous HfO₂; in charge +2, 0.6 Å into the amorphous InGa₃Zn₂O₈ from interface 2, amorphous InGa₃Zn₂O₈ over amorphous HfO₂ (started beside O238)", "note": "In HSE06 these two charges are never the lowest together. In HSE06 these atoms have left their sites in the clean stack, by up to 2.8 Å: in charge +3 and +2, Zn46. The energies and levels of such a charge include that rearrangement. In HSE06's charge +3 the added atom has pushed one of the stack's own over 2 Å away. The place given is the added atom's, and the trap may lie several Å from it. In HSE06's charge +3, +2 and +1 the atoms that have moved or rebonded reach nearly or right across the cell, so that form may need its own periodic images. ", "HSE06": 3.54, "HISS": 3.98, "TASK": 3.16, "r²SCAN": 2.67}, {"member": "in charge +3, 5.2 Å into the amorphous InGa₃Zn₂O₈ from interface 2, amorphous InGa₃Zn₂O₈ over amorphous HfO₂; in charge +2, 5.3 Å into the amorphous InGa₃Zn₂O₈ from interface 2, amorphous InGa₃Zn₂O₈ over amorphous HfO₂ (started beside O102)", "note": "In HSE06 these two charges are never the lowest together. In HSE06's charge +3, +2 and +1 the added atom has displaced one of the stack's own, which leaves Ga36 as the interstitial. A cell of twice the area moves HSE06's energy of charge +3 by -0.18 eV, so the values aren't converged to better than that.", "HSE06": 3.4, "HISS": 4.06, "TASK": 2.79, "r²SCAN": 2.41}], "agreement": {"margin": 0.05, "HISS against HSE06": {"on_each_member's_sign": {"agree": 5, "disagree": 0}, "on_each_pair's_order": {"agree": 7, "disagree": 1, "too_close_to_tell": 2}, "mean_difference": 0.708, "mean_absolute_difference_as_percent_of_the_mean_size": 18.9, "mean_absolute_difference_in_changes_between_members_as_percent_of_their_mean_size": 79.5}, "TASK against HSE06": {"on_each_member's_sign": {"agree": 5, "disagree": 0}, "on_each_pair's_order": {"agree": 6, "disagree": 2, "too_close_to_tell": 2}, "mean_difference": -0.648, "mean_absolute_difference_as_percent_of_the_mean_size": 17.3, "mean_absolute_difference_in_changes_between_members_as_percent_of_their_mean_size": 77.5}, "r²SCAN against HSE06": {"on_each_member's_sign": {"agree": 5, "disagree": 0}, "on_each_pair's_order": {"agree": 9, "disagree": 0, "too_close_to_tell": 1}, "mean_difference": -0.974, "mean_absolute_difference_as_percent_of_the_mean_size": 26.0, "mean_absolute_difference_in_changes_between_members_as_percent_of_their_mean_size": 21.9}}}, {"quantity": "the level +3/+1, in eV over the valence edge of amorphous InGa₃Zn₂O₈", "methods_and_checks": ["Plane-wave PAW DFT, with waves that fade out about a cutoff of 510 eV and end at 561, the one k-point (¼, ¼, ¼) and 0.01 eV of Gaussian smearing. The meta-GGA r²SCAN and the screened hybrid HSE06 each relaxed all the atoms, at a fixed lattice. Each cell is a periodic stack of 200 to 350 atoms or so, and a charge's images are corrected for in a model of layered dielectrics. Each charge has the lowest form that a search found near that site with the charge kept at the defect. Where a level lies outside the stack's gap, one of its charges is only metastable, and may lie several eV over a form that gives its carrier to the bands. A layer's band edges are calculated apart, in the same functional on a k-mesh, and lined up by the potential at its inner atoms. They are the bulk material's, and lack a thin layer's confinement, though a monolayer's are those of the lone sheet. A crystal's have r²SCAN's shift from spin–orbit coupling, which nothing else has, and a glass's lie in the tails of its bands. Against 10 measured levels of dangling bonds at Si and SiC under SiO₂, HSE06 was 0.58 eV off on average (28% of the gap). That failed our check, as it did no better between like cases than predicting no change. On Si its +1/0 levels were on average 0.31 eV too low (28%), and its 0/−1 levels 0.13 eV too high (12%). On SiC those of a C adatom over a second-layer C, which may not be the measured centre, were 2.01 eV too high (62%). Against 46 measured levels of main-group defects in bulk crystals, placed in the middle of such stacks' channels, HSE06 gave a value for 43, and was 0.13 eV off on average (7% of the gap). That missed our marks, but beat predicting no change between like cases. Against 24 measured levels of transition metals placed likewise, HSE06 was 0.18 eV off on average (13% of the gap). That passed our check. Against 9 measured levels in insulators, which are less surely assigned, HSE06 gave a value for 7, and was 0.54 eV off on average (8% of the insulator's calculated gap), mostly too low. That missed our marks, but beat predicting no change between like cases. Against 36 measured valence offsets at insulators, HSE06 was 0.73 eV off on average (36% of their size), mostly too low. That missed our marks, but beat predicting no change between like cases. HSE06's isotropic hyperfine couplings were a median of 22% from 9 measured ones. That missed our marks, but beat predicting no change between like cases."], "members": [{"member": "in charge +3, 3.4 Å into the amorphous HfO₂ from interface 2, amorphous InGa₃Zn₂O₈ over amorphous HfO₂; in charge +1, 3.5 Å into the amorphous HfO₂ from interface 2, amorphous InGa₃Zn₂O₈ over amorphous HfO₂ (started beside O194)", "note": "In HSE06's charge +3 the stack has rebonded well beyond the defect, and an atom over 5 Å away has moved by over 1 Å. Its energy and levels include that rearrangement. A cell of twice the area moves HSE06's energy of charge +2 by +0.17 eV, so the values aren't converged to better than that.", "HSE06": 3.14, "HISS": 3.88, "TASK": 2.34, "r²SCAN": 2.19}, {"member": "in charge +3, 3.2 Å into the amorphous HfO₂ from interface 2, amorphous InGa₃Zn₂O₈ over amorphous HfO₂; in charge +1, 3.2 Å into the amorphous HfO₂ from interface 2, amorphous InGa₃Zn₂O₈ over amorphous HfO₂ (started beside O111)", "note": "In charge +3 the atoms ended in different forms in HSE06 and r²SCAN, so part of their difference is one of structure. In HSE06's charge +2 and +1 the stack has rebonded well beyond the defect, and an atom over 5 Å away has moved by over 1 Å. Its energy and levels include that rearrangement. A cell of twice the area moves HSE06's energy of charge +3 by +0.34 eV, so the values aren't converged to better than that. In HSE06's charge +2 and +1 the atoms that have moved or rebonded reach nearly or right across the cell, so that form may need its own periodic images. ", "HSE06": 3.24, "HISS": 3.84, "TASK": 2.63, "r²SCAN": 2.32}, {"member": "in charge +3, 1.6 Å into the amorphous HfO₂ from interface 2, amorphous InGa₃Zn₂O₈ over amorphous HfO₂; in charge +1, 1.3 Å into the amorphous HfO₂ from interface 2, amorphous InGa₃Zn₂O₈ over amorphous HfO₂ (started beside O125)", "note": "In HSE06 these atoms have left their sites in the clean stack, by up to 1.8 Å: in charge +3, O67 and O184. The energies and levels of such a charge include that rearrangement. In charge +3 the atoms ended in different forms in HSE06 and r²SCAN, so part of their difference is one of structure. In HSE06's charge +3 the stack has rebonded well beyond the defect, and an atom over 5 Å away has moved by over 1 Å. Its energy and levels include that rearrangement. A cell of twice the area moves HSE06's energy of charge +1 by -0.24 eV, so the values aren't converged to better than that. In HSE06's charge +3 the atoms that have moved or rebonded reach nearly or right across the cell, so that form may need its own periodic images. A cell of twice the area gave no check of it.", "HSE06": 3.21, "HISS": 3.93, "TASK": 2.5, "r²SCAN": 2.28}, {"member": "in charge +3, 0.8 Å into the amorphous InGa₃Zn₂O₈ from interface 2, amorphous InGa₃Zn₂O₈ over amorphous HfO₂; in charge +1, 1.0 Å into the amorphous InGa₃Zn₂O₈ from interface 2, amorphous InGa₃Zn₂O₈ over amorphous HfO₂ (started beside O238)", "note": "In HSE06 these atoms have left their sites in the clean stack, by up to 2.8 Å: in charge +3 and +2, Zn46. The energies and levels of such a charge include that rearrangement. In HSE06's charge +3 the added atom has pushed one of the stack's own over 2 Å away. The place given is the added atom's, and the trap may lie several Å from it. In HSE06's charge +3, +2 and +1 the atoms that have moved or rebonded reach nearly or right across the cell, so that form may need its own periodic images. ", "HSE06": 3.16, "HISS": 3.75, "TASK": 2.55, "r²SCAN": 2.19}, {"member": "in charge +3, 5.2 Å into the amorphous InGa₃Zn₂O₈ from interface 2, amorphous InGa₃Zn₂O₈ over amorphous HfO₂; in charge +1, 5.4 Å into the amorphous InGa₃Zn₂O₈ from interface 2, amorphous InGa₃Zn₂O₈ over amorphous HfO₂ (started beside O102)", "note": "In HSE06's charge +3, +2 and +1 the added atom has displaced one of the stack's own, which leaves Ga36 as the interstitial. A cell of twice the area moves HSE06's energy of charge +3 by -0.18 eV, so the values aren't converged to better than that.", "HSE06": 2.83, "HISS": 3.45, "TASK": 2.2, "r²SCAN": 1.9}], "agreement": {"margin": 0.05, "HISS against HSE06": {"on_each_member's_sign": {"agree": 5, "disagree": 0}, "on_each_pair's_order": {"agree": 5, "disagree": 0, "too_close_to_tell": 5}, "mean_difference": 0.654, "mean_absolute_difference_as_percent_of_the_mean_size": 21.0, "mean_absolute_difference_in_changes_between_members_as_percent_of_their_mean_size": 47.2}, "TASK against HSE06": {"on_each_member's_sign": {"agree": 5, "disagree": 0}, "on_each_pair's_order": {"agree": 7, "disagree": 0, "too_close_to_tell": 3}, "mean_difference": -0.672, "mean_absolute_difference_as_percent_of_the_mean_size": 21.6, "mean_absolute_difference_in_changes_between_members_as_percent_of_their_mean_size": 53.9}, "r²SCAN against HSE06": {"on_each_member's_sign": {"agree": 5, "disagree": 0}, "on_each_pair's_order": {"agree": 7, "disagree": 0, "too_close_to_tell": 3}, "mean_difference": -0.94, "mean_absolute_difference_as_percent_of_the_mean_size": 30.2, "mean_absolute_difference_in_changes_between_members_as_percent_of_their_mean_size": 13.5}}}, {"quantity": "the formation energy of charge +3, in eV, with atoms exchanged with their elements and the Fermi level at the valence edge of amorphous InGa₃Zn₂O₈", "methods_and_checks": ["Plane-wave PAW DFT, with waves that fade out about a cutoff of 510 eV and end at 561, the one k-point (¼, ¼, ¼) and 0.01 eV of Gaussian smearing. The meta-GGA r²SCAN and the screened hybrid HSE06 each relaxed all the atoms, at a fixed lattice. Each cell is a periodic stack of 200 to 350 atoms or so, and a charge's images are corrected for in a model of layered dielectrics. Each charge has the lowest form that a search found near that site with the charge kept at the defect. Where a level lies outside the stack's gap, one of its charges is only metastable, and may lie several eV over a form that gives its carrier to the bands. A layer's band edges are calculated apart, in the same functional on a k-mesh, and lined up by the potential at its inner atoms. They are the bulk material's, and lack a thin layer's confinement, though a monolayer's are those of the lone sheet. A crystal's have r²SCAN's shift from spin–orbit coupling, which nothing else has, and a glass's lie in the tails of its bands. Against 10 measured levels of dangling bonds at Si and SiC under SiO₂, HSE06 was 0.58 eV off on average (28% of the gap). That failed our check, as it did no better between like cases than predicting no change. On Si its +1/0 levels were on average 0.31 eV too low (28%), and its 0/−1 levels 0.13 eV too high (12%). On SiC those of a C adatom over a second-layer C, which may not be the measured centre, were 2.01 eV too high (62%). Against 46 measured levels of main-group defects in bulk crystals, placed in the middle of such stacks' channels, HSE06 gave a value for 43, and was 0.13 eV off on average (7% of the gap). That missed our marks, but beat predicting no change between like cases. Against 24 measured levels of transition metals placed likewise, HSE06 was 0.18 eV off on average (13% of the gap). That passed our check. Against 9 measured levels in insulators, which are less surely assigned, HSE06 gave a value for 7, and was 0.54 eV off on average (8% of the insulator's calculated gap), mostly too low. That missed our marks, but beat predicting no change between like cases. Against 36 measured valence offsets at insulators, HSE06 was 0.73 eV off on average (36% of their size), mostly too low. That missed our marks, but beat predicting no change between like cases. HSE06's isotropic hyperfine couplings were a median of 22% from 9 measured ones. That missed our marks, but beat predicting no change between like cases."], "members": [{"member": "3.4 Å into the amorphous HfO₂ from interface 2, amorphous InGa₃Zn₂O₈ over amorphous HfO₂ (started beside O194)", "note": "In HSE06's charge +3 the stack has rebonded well beyond the defect, and an atom over 5 Å away has moved by over 1 Å. Its energy and levels include that rearrangement. A cell of twice the area moves HSE06's energy of charge +2 by +0.17 eV, so the values aren't converged to better than that.", "HSE06": -8.16, "HISS": -10.3, "r²SCAN": -5.5}, {"member": "3.2 Å into the amorphous HfO₂ from interface 2, amorphous InGa₃Zn₂O₈ over amorphous HfO₂ (started beside O111)", "note": "In charge +3 the atoms ended in different forms in HSE06 and r²SCAN, so part of their difference is one of structure. In HSE06's charge +2 and +1 the stack has rebonded well beyond the defect, and an atom over 5 Å away has moved by over 1 Å. Its energy and levels include that rearrangement. A cell of twice the area moves HSE06's energy of charge +3 by +0.34 eV, so the values aren't converged to better than that. In HSE06's charge +2 and +1 the atoms that have moved or rebonded reach nearly or right across the cell, so that form may need its own periodic images. ", "HSE06": -6.67, "HISS": -8.45, "r²SCAN": -4.06}, {"member": "1.6 Å into the amorphous HfO₂ from interface 2, amorphous InGa₃Zn₂O₈ over amorphous HfO₂ (started beside O125)", "note": "In HSE06 these atoms have left their sites in the clean stack, by up to 1.8 Å: in charge +3, O67 and O184. The energies and levels of such a charge include that rearrangement. In charge +3 the atoms ended in different forms in HSE06 and r²SCAN, so part of their difference is one of structure. In HSE06's charge +3 the stack has rebonded well beyond the defect, and an atom over 5 Å away has moved by over 1 Å. Its energy and levels include that rearrangement. A cell of twice the area moves HSE06's energy of charge +1 by -0.24 eV, so the values aren't converged to better than that. In HSE06's charge +3 the atoms that have moved or rebonded reach nearly or right across the cell, so that form may need its own periodic images. A cell of twice the area gave no check of it.", "HSE06": -7.93, "HISS": -10.06, "r²SCAN": -5.29}, {"member": "0.8 Å into the amorphous InGa₃Zn₂O₈ from interface 2, amorphous InGa₃Zn₂O₈ over amorphous HfO₂ (started beside O238)", "note": "In HSE06 these atoms have left their sites in the clean stack, by up to 2.8 Å: in charge +3 and +2, Zn46. The energies and levels of such a charge include that rearrangement. In HSE06's charge +3 the added atom has pushed one of the stack's own over 2 Å away. The place given is the added atom's, and the trap may lie several Å from it. In HSE06's charge +3, +2 and +1 the atoms that have moved or rebonded reach nearly or right across the cell, so that form may need its own periodic images. ", "HSE06": -7.95, "HISS": -9.88, "r²SCAN": -5.35}, {"member": "5.2 Å into the amorphous InGa₃Zn₂O₈ from interface 2, amorphous InGa₃Zn₂O₈ over amorphous HfO₂ (started beside O102)", "note": "In HSE06's charge +3, +2 and +1 the added atom has displaced one of the stack's own, which leaves Ga36 as the interstitial. A cell of twice the area moves HSE06's energy of charge +3 by -0.18 eV, so the values aren't converged to better than that.", "HSE06": -8.64, "HISS": -10.6, "r²SCAN": -6.06}, {"member": "5.9 Å into the amorphous InGa₃Zn₂O₈ from interface 2, amorphous InGa₃Zn₂O₈ over amorphous HfO₂ (started beside O122)", "note": "In HSE06's charge +3 the stack has rebonded well beyond the defect, and an atom over 5 Å away has moved by over 1 Å. Its energy and levels include that rearrangement. In HSE06's charge +3 the atoms that have moved or rebonded reach nearly or right across the cell, so that form may need its own periodic images. A cell of twice the area gave no check of it.", "HSE06": -8.07, "HISS": -9.99, "r²SCAN": -5.22}], "agreement": {"margin": 0.05, "all methods": {"on_each_member's_sign": {"agree": 6, "disagree": 0}, "on_each_pair's_order": {"agree": 12, "disagree": 3}}, "HISS against HSE06": {"on_each_member's_sign": {"agree": 6, "disagree": 0}, "on_each_pair's_order": {"agree": 13, "disagree": 1, "too_close_to_tell": 1}, "mean_difference": -1.98, "mean_absolute_difference_as_percent_of_the_mean_size": 25.0, "mean_absolute_difference_in_changes_between_members_as_percent_of_their_mean_size": 23.1}, "r²SCAN against HSE06": {"on_each_member's_sign": {"agree": 6, "disagree": 0}, "on_each_pair's_order": {"agree": 12, "disagree": 2, "too_close_to_tell": 1}, "mean_difference": 2.66, "mean_absolute_difference_as_percent_of_the_mean_size": 33.6, "mean_absolute_difference_in_changes_between_members_as_percent_of_their_mean_size": 14.6}}}]}